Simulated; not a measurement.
{"formula": "C10H10N4O2", "space_group": "P-1", "property": "refractive index and optical absorption", "method": {"name": "r²SCAN+rVV10 by independent particles, moved to HSE06's gap, without excitons, local fields, phonons or spin–orbit coupling", "program": "dft", "known_error": "In our tests on three crystals of molecules or rare-gas atoms the refractive index was 6 to 9% too high, partly because their relaxed cells are denser than the measured ones."}, "notes": ["Local fields, which are strong in a molecule or a molecular ion, would lower the index most along its bonds, and can halve the birefringence, though they hardly changed a carbonate's.", "The onsets rest on HSE06's gap, which is too narrow in such crystals, and leave out excitons, which lower a real edge and so take back much of that error, or reverse it. In our two tests, that gap lay 0.3 and 0.4 eV above the measured edge of absorption.", "Coordinates of k are in the reciprocal axes of the conventional cell.", "The remaining notes are on the crystal's structure and ground state.", "In a crystal of molecules, the gap in r²SCAN+rVV10 was typically 35 to 45% narrower than by G₀W₀ in our tests."], "values": {"refractive_index_at_long_wavelengths": 1.87, "electronic_permittivity": 3.58, "refractive_index_at_589_nm": 1.99, "refractive_index_at_589_nm_by_polarisation": {"at 23° from a": 1.55, "at 47° from c": 1.98, "at 34° from b": 2.43}, "birefringence_at_long_wavelengths": 0.661, "birefringence_at_589_nm": 0.877, "abbe_number": 8.2, "onset_of_direct_absorption_at_1_per_μm_eV": 3.22, "onset_above_band_gap_eV": 0.04, "onset_of_direct_absorption_at_10_per_μm_eV": 3.28, "direct_absorption_at_589_nm_per_μm": 0, "efficiency_of_an_ideal_solar_cell_0.5_μm_thick_by_direct_absorption_percent": 2.6}, "structure": {"cell": {"a": 6.979, "b": 8.459, "c": 8.747, "alpha": 96.4, "beta": 108.3, "gamma": 99.73}, "sites": [["C", "2i", 0.0101, 0.185, 0.2991], ["C", "2i", 0.1142, 0.7799, 0.8526], ["C", "2i", 0.2282, 0.9175, 0.9815], ["C", "2i", 0.3392, 0.1664, 0.1059], ["C", "2i", 0.3808, 0.3357, 0.1519], ["C", "2i", 0.3838, 0.6958, 0.5869], ["C", "2i", 0.4228, 0.7692, 0.1963], ["C", "2i", 0.4231, 0.8639, 0.6303], ["C", "2i", 0.4358, 0.0693, 0.2145], ["C", "2i", 0.48, 0.5978, 0.6931], ["H", "2i", 0.0344, 0.4109, 0.7522], ["H", "2i", 0.0573, 0.1952, 0.6297], ["H", "2i", 0.0866, 0.1629, 0.8086], ["H", "2i", 0.2743, 0.6372, 0.4681], ["H", "2i", 0.2891, 0.687, 0.2035], ["H", "2i", 0.3056, 0.4106, 0.069], ["H", "2i", 0.3452, 0.9371, 0.5469], ["H", "2i", 0.4415, 0.4673, 0.651], ["H", "2i", 0.4902, 0.7054, 0.1181], ["H", "2i", 0.4633, 0.1889, 0.6817], ["O", "2i", 0.0077, 0.5236, 0.7345], ["O", "2i", 0.0232, 0.2284, 0.7263], ["N", "2i", 0.109, 0.1621, 0.4245], ["N", "2i", 0.1259, 0.6305, 0.8694], ["N", "2i", 0.2112, 0.0684, 0.9618], ["N", "2i", 0.3621, 0.9108, 0.1317]], "relaxed_in": "r²SCAN+rVV10", "starting_structure": "a measured one from the Crystallography Open Database"}, "ground_state": {"method": "r²SCAN+rVV10", "program": "dft", "energy_above_hull_meV_per_atom": 278, "magnetic_order": "none"}, "notes_on_the_results": {"notes": ["Every transition is moved up by 0.70 eV, which makes the least direct gap 3.22 eV, as in HSE06. The band gap in HSE06 is 3.18 eV, and without phonons nothing is absorbed between the two.", "The transition across r²SCAN+rVV10's least direct gap, at a point near k = (−0.4, 0.39, 0.34), is weak: its Kane energy 2|p|²/m is 0.03 eV, as a mean over polarisations. The first transition at that point whose mean Kane energy is 1 eV or more lies 0.20 eV higher. But absorption is strong just above that gap, so the transition across the least direct gap doesn't describe the edge.", "Some polarisation reaches 1 per μm at 3.22 eV, and at 3.38 eV all of them do, a spread of 0.15 eV. The first polarisation lies at 41° from b and the last at 27° from a, 87° apart.", "Up to 10 eV, the mean ε₂, smoothed by 0.1 eV, has 6 peaks, of which the lowest in energy and the most prominent are 7.8 at 3.4 eV, 3.9 at 5.1 eV, 4.1 at 6.1 eV and 2.2 at 8.9 eV.", "The mean indices, the absorption, its onsets and the efficiency are from n and k averaged over the three principal polarisations, whose permittivities are the eigenvalues of the complex tensor. The electronic permittivity is the mean of those eigenvalues in the static limit, and so needn't be the mean index squared.", "Sunlight (AM1.5G) offers 1.1 mA/cm² above the band gap of 3.18 eV, of which a film 500 nm thick on a mirror, with no reflection at its front, absorbs 1.0. With only the radiative loss of a perfect absorber with that gap, a film's efficiency would be 2.6%.", "At photon energies where a polarisation has a negative ε₁ and an ε₂ under 0.05, it reflects light and hardly absorbs it, so its k counts as zero in the absorption, the onsets and the efficiency.", "The remaining notes are on the crystal's structure and ground state.", "Its volume ends 6% smaller than in the measured structure from which it began. The calculation leaves out thermal and zero-point expansion."]}, "run_times": {"this_property": ["HSE06 single point with band energies (52 atoms, 24 k-points, bands at 8 k-points): 30 s on 32 vCPUs (AMD EPYC).", "r²SCAN+rVV10 single point with independent-particle optics (52 atoms, 36 k-points, 202 bands, k·p interpolation between the k-points): 37 s on 16 vCPUs (Intel Xeon).", "r²SCAN+rVV10 single point with independent-particle optics (52 atoms, 36 k-points, 1 k-point for the optics, 72 empty bands): 26 s on 16 vCPUs (Intel Xeon).", "Together these used 33 vCPU-minutes."]}}